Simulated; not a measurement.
{"formula": "K2Pu2VS6", "space_group": "C2/m", "property": "orbital make-up of the electronic states", "method": {"name": "r²SCAN+rVV10, with Löwdin's projections of the states", "program": "our DFT code", "known_error": "In our tests on 61 crystals, our DFT code and VASP agreed within 0.05 eV on a centre and 1 point on a share nine times in ten, but another choice of orbitals often changes a share by 10 to 60% of itself, and typically moves a centre by 0.1 eV, or by 0.3 for an early metal's d and 0.7 for a metal's p."}, "notes": ["Our DFT code projects the states on free atoms' orbitals, made orthogonal by Löwdin's method, and our own script averages over energy, so counts and shares are approximate.", "A shell's centre is the mean energy of the middle 80% of its filled states, over all its element's atoms, and its marks are the means around their 10% and 90% points. Its count includes its share of the bonds, so a formally empty shell has one too.", "Energies are from the Fermi level, and states are counted down to −12 eV, or −17 for K 3p, Pu 6d, V 3d and S 3p. A shell may have gaps between its marks, so its centre is a mean and needn't be a level. Weight in a distant band can pull a mark far out, and the centre too.", "In reality the 5f states of Pu are much changed by spin–orbit coupling and by correlation, which are left out, so their figures are only a rough guide.", "Densities of states are of both spins, and are converged to about 5%, except beside narrow peaks and in dips. Those at the Fermi level are averaged over about 0.1 eV, so beside a steep edge they take in its tail.", "The empty d shell of K isn't projected on, though those of Ca, Sr and Ba are. So the other atoms' figures take in part of that weight, and can read up to about a fifth higher than they would beside one of those three.", "The rest of the states lies in shells that aren't named, such as most elements' outer s, or in no orbital, as between the atoms. Most metals' empty p shells aren't projected on, so their neighbours' counts and shares take in part of that weight.", "The d shell of Pu is wide enough to take in part of the neighbours' states, so its weight in the filled states and at the Fermi level can be too high.", "The remaining notes are on the crystal's structure and ground state.", "A partly filled 5f shell has several states in r²SCAN, and a calculation can end in one that is up to 0.1 eV per atom above the lowest, with another gap and another ranking of the magnetic orders.", "r²SCAN puts the filled 5f levels of plutonium too high and the empty ones too low, which can close a gap, and then makes its magnetic order unreliable.", "The ground state's two gaps alone don't show whether spin–orbit coupling has inverted the bands.", "Without a U, r²SCAN+rVV10 can turn an insulating sulfide or selenide with moments into a metal, as r²SCAN did GaV₄S₈ in our tests, though most such metals had no gap in HSE06 either.", "r²SCAN+rVV10 can give a metal moments that are too large, or that the real one lacks, and can choose the wrong order."], "caution": "The crystal's structure or ground state is in some doubt; see the notes after the results.", "values": {"filled_shells": {"K 3p": {"electrons_per_atom": 6.0, "centre_eV": -14.08, "lower_mark_eV": -14.2, "upper_mark_eV": -13.7}, "Pu 6d": {"electrons_per_atom": 2.3, "centre_eV": null, "lower_mark_eV": null, "upper_mark_eV": -2.2}, "Pu 5f": {"electrons_per_atom": 5.1, "centre_eV": -1.53, "lower_mark_eV": -2.7, "upper_mark_eV": -0.6}, "V 3d": {"electrons_per_atom": 3.6, "centre_eV": -1.58, "lower_mark_eV": -4.1, "upper_mark_eV": -0.2}, "S 3p": {"electrons_per_atom": 4.6, "centre_eV": -2.86, "lower_mark_eV": -4.1, "upper_mark_eV": -1.6}}, "states_at_the_fermi_level_per_eV_per_atom": 0.29, "mean_states_per_eV_per_atom_in_ranges_from_the_fermi_level": {"−1.5 to 0 eV": 0.59, "−0.3 to 0 eV": 0.51, "0 to 0.3 eV": 0.57, "0 to 1.5 eV": 0.36}, "shares_at_the_fermi_level_percent": {"Pu 5f": 60, "V 3d": 29, "S 3p": 6, "Pu 6d": 2, "the rest": 2}, "states_at_the_fermi_level_per_eV_per_atom_of_its_element": {"Pu 6d": 0.031, "Pu 5f": 0.95, "V 3d": 0.93, "S 3p": 0.034}}, "structure": {"cell": {"a": 6.81, "b": 11.36, "c": 7.713, "beta": 106.54}, "sites": [["K", "4g", 0, 0.1716, 0], ["Pu", "4h", 0, 0.3336, 0.5], ["V", "2c", 0, 0, 0.5], ["S", "4i", 0.2395, 0, 0.306], ["S", "8j", 0.2232, 0.1569, 0.693]], "relaxed_in": "r²SCAN+rVV10", "starting_structure": "a calculated one from the Alexandria database"}, "ground_state": {"method": "r²SCAN+rVV10", "program": "our DFT code", "energy_above_hull_meV_per_atom": 58, "magnetic_order": "ferromagnetic", "kind_of_order_is_decided_in_this_method": false}, "notes_on_the_results": {"notes": ["Part of Pu 6d lies far down, among the s bands, which pull its lower mark down to −12.7 eV, and can pull its centre too, which comes out at −5.30 eV, so neither is given as a value.", "Within 1.5 eV of the Fermi level the density of states, per eV and atom and averaged over about 0.1 eV, is highest (1.29) at −1.45 eV. Unaveraged, it is under 0.002, as in a gap or a very light band, from about +1.08 to +1.57 eV.", "The remaining notes are on the crystal's structure and ground state.", "The ground state's moments on plutonium are the spins alone, without the orbital moments that spin–orbit coupling brings. The real moments on plutonium, and their order, may be quite different, or they may vanish.", "The magnetic order is undecided, since the lowest states are too close to rank with confidence."]}, "run_times": {"this_property": ["Our DFT code, r²SCAN+rVV10 single point with density of states (11 atoms, 245 k-points, 1,296-point k-mesh for the density of states, spin-polarised): 85 s on 16 vCPUs (AMD EPYC)."]}}